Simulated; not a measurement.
{"formula": "Ba2InGa", "space_group": "Amm2", "property": "orbital make-up of the electronic states", "method": {"name": "r²SCAN, with Löwdin's projections of the states", "program": "our DFT code", "known_error": "In our tests on 61 crystals, our DFT code and VASP agreed within 0.05 eV on a centre and 1 point on a share nine times in ten, but another choice of orbitals often changes a share by 10 to 60% of itself, and typically moves a centre by 0.1 eV, or by 0.3 for an early metal's d and 0.7 for a metal's p."}, "notes": ["Our DFT code projects the states on free atoms' orbitals, made orthogonal by Löwdin's method, and our own script averages over energy, so counts and shares are approximate.", "A shell's centre is the mean energy of the middle 80% of its filled states, over all its element's atoms, and its marks are the means around their 10% and 90% points. Its count includes its share of the bonds, so a formally empty shell has one too.", "Energies are from the Fermi level, and states are counted down to −17 eV. A shell may have gaps between its marks, so its centre is a mean and needn't be a level. Weight in a distant band can pull a mark far out, and the centre too.", "Densities of states are of both spins, and are converged to about 5%, except beside narrow peaks and in dips. Those at the Fermi level are averaged over about 0.1 eV, so beside a steep edge they take in its tail.", "The rest of the states lies in shells that aren't named, such as most elements' outer s, or in no orbital, as between the atoms. Most metals' empty p shells aren't projected on, so their neighbours' counts and shares take in part of that weight.", "The empty d shell of Ba is projected on for the shares, and not for the counts.", "The d shell of Ba is wide enough to take in part of the neighbours' states, so its weight at the Fermi level can be too high.", "These states are calculated without spin–orbit coupling, which would split Ba 5p and In 5p."], "values": {"filled_shells": {"Ba 5p": {"electrons_per_atom": 6.0, "centre_eV": -14.21, "lower_mark_eV": -14.6, "upper_mark_eV": -14.0}, "In 5s": {"electrons_per_atom": 1.4, "centre_eV": -5.11, "lower_mark_eV": -7.0, "upper_mark_eV": -2.6}, "In 5p": {"electrons_per_atom": 2.8, "centre_eV": -1.38, "lower_mark_eV": -6.2, "upper_mark_eV": -0.2}, "Ga 4s": {"electrons_per_atom": 1.4, "centre_eV": -5.72, "lower_mark_eV": -7.2, "upper_mark_eV": -2.8}, "Ga 4p": {"electrons_per_atom": 2.8, "centre_eV": -1.44, "lower_mark_eV": -6.1, "upper_mark_eV": -0.2}}, "states_at_the_fermi_level_per_eV_per_atom": 0.81, "mean_states_per_eV_per_atom_in_ranges_from_the_fermi_level": {"−1.5 to 0 eV": 0.84, "−0.3 to 0 eV": 0.9, "0 to 0.3 eV": 0.73, "0 to 1.5 eV": 0.76}, "shares_at_the_fermi_level_percent": {"Ba 5d": 44, "Ga 4p": 25, "In 5p": 23, "In 5s": 1, "Ga 4s": 1, "the rest": 6}, "states_at_the_fermi_level_per_eV_per_atom_of_its_element": {"Ba 5d": 0.72, "In 5s": 0.029, "In 5p": 0.75, "Ga 4s": 0.025, "Ga 4p": 0.82}}, "structure": {"cell": {"a": 7.941, "b": 5.289, "c": 14.359}, "sites": [["Ba", "2a", 0, 0, 0], ["Ba", "2a", 0, 0, 0.2859], ["Ba", "2b", 0.5, 0, 0.1341], ["Ba", "2b", 0.5, 0, 0.4288], ["In", "4c", 0.317, 0, 0.7925], ["Ga", "4c", 0.1625, 0, 0.6231]], "relaxed_in": "r²SCAN", "starting_structure": "a calculated one from the Alexandria database"}, "ground_state": {"method": "r²SCAN", "program": "our DFT code", "energy_above_hull_meV_per_atom": 72, "magnetic_order": "none"}, "notes_on_the_results": {"notes": ["Within 1.5 eV of the Fermi level the density of states, per eV and atom and averaged over about 0.1 eV, is highest (1.11) at −0.30 eV. It stays above half of that from −1.38 to +0.62 eV. Within 1.5 eV of the Fermi level it is lowest (0.45) at the lower end of that range."]}, "run_times": {"this_property": ["Our DFT code, r²SCAN single point with density of states, 2 runs (8 atoms, 245 k-points, 1,521-point k-mesh for the density of states): 69 to 77 s each on 16 vCPUs (AMD EPYC).", "Of these, the runs added for the analysis of the shells (methods run: r²SCAN) used 21 vCPU-minutes.", "Of these, the runs added for the analysis of the Fermi level (methods run: r²SCAN) used 18 vCPU-minutes.", "A calculation may also rest on runs that weren't added for it."]}}